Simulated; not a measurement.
{"formula": "Y3Mg3CuZnAl", "space_group": "P-6", "property": "Bader charges", "method": {"name": "r²SCAN, with Bader's analysis of the density", "program": "our DFT code", "known_error": "In our tests on over 100 crystals, our DFT code's and VASP's mean charges of an element differed by 0.01 e in the median, and by about 0.3 e at most, in perchlorates, where our DFT code's match a calculation with all the electrons."}, "notes": ["A Bader charge is not an oxidation state: in a salt it's usually smaller, and in an alloy it also counts how the atoms share the space.", "Our own script averages the atoms' charges, and gives any maximum of the density on a bond between two like atoms of a non-metal or metalloid to those atoms.", "Electrons between the atoms, as in an electride, count as an atom's unless the density has a maximum there."], "values": {"mean_charges_e": {"Y": 1.47, "Mg": 1.25, "Cu": -3.07, "Zn": -2.46, "Al": -2.64}, "mean_basin_volumes_Å3": {"Y": 18.7, "Mg": 9.2, "Cu": 40.9, "Zn": 37.0, "Al": 41.4}}, "structure": {"cell": {"a": 7.514, "c": 4.152}, "sites": [["Y", "3j", 0.0054, 0.4106, 0], ["Mg", "3k", -0.0007, 0.7595, 0.5], ["Cu", "1a", 0, 0, 0], ["Zn", "1d", "1/3", "2/3", 0.5], ["Al", "1f", "2/3", "1/3", 0.5]], "relaxed_in": "r²SCAN", "starting_structure": "a calculated one from the Open Quantum Materials Database"}, "ground_state": {"method": "r²SCAN", "program": "our DFT code", "energy_above_hull_meV_per_atom": 3, "magnetic_order": "none"}, "run_times": {"this_property": ["Our DFT code, r²SCAN single point with Bader charges (9 atoms, 588 k-points): 35 s on 4 vCPUs (AMD EPYC)."]}}